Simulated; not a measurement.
{"formula": "Ru2TiGa", "space_group": "Fm-3m", "property": "Mössbauer parameters", "of": {"nucleus": "99Ru"}, "method": {"name": "r²SCAN", "program": "dft", "known_error": "In our tests its isomer shifts missed 11 measured ones by 0.06 mm/s on average, of a range of 1.9."}, "notes": ["The parameters are for atoms at rest. Velocities are for the γ ray of 89.4 keV.", "The isomer shift is against Ru metal, from the density at the nucleus by a straight line that is fitted to the measured shifts of 11 sites. Four of those are complex ions, which we calculated in salts of our own choice."], "values": {"sites": {"Ru": {"isomer_shift_mm_per_s": -0.35, "quadrupole_coupling_mm_per_s": 0}}}, "structure": {"cell": {"a": 6.06}, "sites": [["Ru", "8c", 0.25, 0.25, 0.25], ["Ti", "4a", 0, 0, 0], ["Ga", "4b", 0.5, 0.5, 0.5]], "relaxed_in": "r²SCAN", "starting_structure": "a calculated one from the Open Quantum Materials Database"}, "ground_state": {"method": "r²SCAN", "program": "dft", "energy_above_hull_meV_per_atom": 0, "magnetic_order": "none"}, "notes_on_the_results": {"notes": ["By Löwdin's projections, Ru's d orbitals hold 7.45 electrons. These counts move charge from anions to cations, so they compare only between sites with like neighbours, and to about 0.03 electron."]}, "run_times": {"this_property": ["r²SCAN single point with electric field gradients, 2 runs (4 atoms): 11 s (19×19×19 k-mesh) and 20 s (26×26×26 k-mesh) on 4 vCPUs (AMD EPYC).", "r²SCAN single point (4 atoms, 16×16×16 k-mesh): 9 s on 4 vCPUs (AMD EPYC).", "Together these used 2.7 vCPU-minutes."]}}